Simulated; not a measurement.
{"formula": "Co(NH3)3(CN)3", "space_group": "R-3", "property": "electric field gradients and quadrupole couplings", "method": {"name": "r²SCAN+rVV10", "program": "dft", "known_error": "In our tests on 74 crystals, 83 quadrupole couplings of various elements lay typically 10% from the measured ones, and within 25% four times in five, though small ones can be far off."}, "notes": ["The gradients are for atoms at rest. Vzz is the tensor's principal value of largest size. A coupling is the size of eQVzz/h, for the isotope's tabulated quadrupole moment Q (Stone, IAEA, INDC(NDS)-0833, 2021). A site's number counts its element's sites in the structure's order.", "Our tests had no ²H, and no ¹⁴N in a molecule. Where water or a CH₃, NH₃ or NH₄ group turns, a measured coupling is an average, and can be far smaller.", "The remaining notes are on the crystal's structure and ground state.", "In a crystal of molecules, the gap in r²SCAN+rVV10 was typically 35 to 45% narrower than by G₀W₀ in our tests.", "r²SCAN puts the magnetic metals Cr, Fe and Co too low in energy beside many of their compounds, so this crystal's energy above the hull may be too high."], "values": {"sites": {"Co1": {"Vzz_1e21_V_per_m2": -0.23, "asymmetry": 0.0, "Vzz_axis": "along c", "isotope": "59Co", "quadrupole_coupling_size_MHz": 2.35, "highest_NQR_line_MHz": 0.503}, "Co2": {"Vzz_1e21_V_per_m2": 0.143, "asymmetry": 0.0, "Vzz_axis": "along c", "isotope": "59Co", "quadrupole_coupling_size_MHz": 1.45, "highest_NQR_line_MHz": 0.311}, "C": {"Vzz_1e21_V_per_m2": -5.54, "asymmetry": 0.05}, "N1": {"Vzz_1e21_V_per_m2": -3.16, "asymmetry": 0.39, "isotope": "14N", "quadrupole_coupling_size_MHz": 1.56, "highest_NQR_line_MHz": 1.32}, "N2": {"Vzz_1e21_V_per_m2": -6.96, "asymmetry": 0.07, "isotope": "14N", "quadrupole_coupling_size_MHz": 3.44, "highest_NQR_line_MHz": 2.64}, "H1": {"Vzz_1e21_V_per_m2": 2.89, "asymmetry": 0.05, "isotope": "2H", "quadrupole_coupling_size_MHz": 0.2, "highest_NQR_line_MHz": 0.152}, "H2": {"Vzz_1e21_V_per_m2": 3.34, "asymmetry": 0.05, "isotope": "2H", "quadrupole_coupling_size_MHz": 0.231, "highest_NQR_line_MHz": 0.176}, "H3": {"Vzz_1e21_V_per_m2": 3.41, "asymmetry": 0.03, "isotope": "2H", "quadrupole_coupling_size_MHz": 0.236, "highest_NQR_line_MHz": 0.178}}}, "structure": {"cell": {"a": 10.746, "c": 10.573}, "sites": [["Co", "3a", 0, 0, 0], ["Co", "3b", 0, 0, 0.5], ["C", "18f", 0.0144, 0.1495, 0.1006], ["N", "18f", 0.0249, 0.1595, 0.6081], ["N", "18f", 0.0249, 0.2424, 0.1646], ["H", "18f", 0.0111, 0.7779, 0.4337], ["H", "18f", 0.0307, 0.8755, 0.3091], ["H", "18f", 0.0983, 0.871, 0.6331]], "relaxed_in": "r²SCAN+rVV10", "starting_structure": "a measured one from the Crystallography Open Database"}, "ground_state": {"method": "r²SCAN+rVV10", "program": "dft", "energy_above_hull_meV_per_atom": 64, "magnetic_order": "none"}, "notes_on_the_results": {"notes": ["By Löwdin's projections, Co1's d orbitals hold 7.61 electrons, and dxy + dx²−y² − (dxz + dyz)/2 − dz² is −0.02, with z along the axis of Vzz; Co2's d orbitals hold 7.43 electrons, and dxy + dx²−y² − (dxz + dyz)/2 − dz² is +0.01, with z along the axis of Vzz. These counts move charge from anions to cations, so they compare only between sites with like neighbours, and to about 0.03 electron. A positive imbalance makes Vzz more positive, but uneven p orbitals, which aren't counted, often outweigh it."]}, "run_times": {"this_property": ["r²SCAN+rVV10 single point with electric field gradients (38 atoms, 128 k-points): 21 s on 16 vCPUs (Intel Xeon).", "r²SCAN+rVV10 single point (38 atoms, 128 k-points): 22 s on 16 vCPUs (Intel Xeon).", "Together these used 11 vCPU-minutes."]}}